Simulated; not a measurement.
{"formula": "Zn2Sn3O8", "space_group": "C2/m", "property": "band gap under pressure", "method": {"name": "r²SCAN, from cells of slightly less and more volume with the shape and atoms relaxed, at 0 K", "program": "dft", "known_error": "In our tests of r²SCAN on nine mostly stiff crystals without moments, the gap's dE/d ln V was on average 1.0 eV from the measured one and its dE/dP 7 meV per GPa, though a soft crystal's error per GPa can be many times that."}, "notes": ["The slopes leave out spin–orbit coupling, which can change them.", "The remaining notes are on the crystal's structure and ground state.", "The gap of an oxide of Zn, Cd, In or tetravalent Sn in r²SCAN is often half the real one."], "caution": "Some of these results are doubtful; see the notes after them.", "values": {"gap_slope_with_pressure_meV_per_GPa": 32.7, "gap_slope_with_log_volume_eV": -4.21, "least_direct_gap_slope_with_log_volume_eV": -4.21, "hydrostatic_bulk_modulus_GPa": 129}, "structure": {"cell": {"a": 9.862, "b": 6.132, "c": 5.394, "beta": 99.88}, "sites": [["Zn", "4i", 0.3022, 0, 0.9284], ["Sn", "2a", 0, 0, 0], ["Sn", "4h", 0, 0.2563, 0.5], ["O", "4i", 0.1047, 0, 0.3614], ["O", "4i", 0.393, 0, 0.6316], ["O", "8j", 0.124, 0.2289, 0.8607]], "relaxed_in": "r²SCAN", "starting_structure": "a calculated one from the Alexandria database"}, "ground_state": {"method": "r²SCAN", "program": "dft", "energy_above_hull_meV_per_atom": 107, "band_gap_eV": 2.11, "band_gap_with_spin_orbit_eV": 2.12, "magnetic_order": "none"}, "notes_on_the_results": {"notes": ["With 2% less and more volume (steps of 0.02 in ln V), and the shape and atoms relaxed, the pressure changes by +2.68 and −2.47 GPa, which is a bulk modulus of 129 GPa. Each 1% of volume changes a by 0.61%, b by 0.23% and c by 0.19%, and the angles too.", "The r²SCAN gap changes by +85 meV when squeezed and by −84 meV when stretched, so dE/d ln V is −4.21 eV and dE/dP is 32.7 meV per GPa.", "The gap stays direct, so the least direct gap has nearly the same slope.", "In this method a strain lowers the structure's energy, so it is mechanically unstable, and these results are for it with its symmetry kept.", "The remaining notes are on the crystal's structure and ground state.", "Another structure of this formula, one from the Materials Project in space group P6_3mc, lies 23 meV per atom below the crystal."]}, "run_times": {"this_property": ["r²SCAN relaxation in a fixed cell, 7 runs (13 atoms, 240 k-points): from 10 s (4 steps) to 16 s (5 steps) on 16 vCPUs (AMD EPYC), summing to 95 s.", "r²SCAN single point with band energies, 3 runs (13 atoms, bands at 76 k-points): from 12 s (60 k-points) to 13 s (72 k-points) on 4 vCPUs (AMD EPYC), summing to 38 s.", "Together these used 28 vCPU-minutes."]}}